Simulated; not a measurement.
{"formula": "Mg3ZnO4", "space_group": "Cm", "property": "point defect", "of": {"defect": "Mg on Zn's site"}, "method": {"name": "DD-RSH-CAM supercell at one k-point, with the atoms held where r²SCAN left them after a search in PBEsol, and corrected for its size", "program": "VASP 6.6.1, with our DFT code for the band gap and the permittivities, and pydefect 0.10.1 for the correction", "known_error": "This sort of defect wasn't checked systematically, but donors' levels deeper than 0.1 eV were 0.4 eV from measured ones on average, and anion vacancies' 0.2 eV."}, "notes": ["Charges from +2 to −2 were calculated, in a supercell of 72 atoms whose images lie 9.8 Å apart. There, at one mean-value k-point, away from Γ, VASP relaxed 15 defect structures with PBEsol, and then, with r²SCAN, the best at each charge that the defect held. A relaxation stops, often at its first step in the second functional, once it is predicted to gain under 4 meV more in the first or 8 meV in the second, and that gain is counted. One that runs out of steps may have up to 50 meV left. The size correction (after Kumagai and Oba) uses a static permittivity of 5.9 to 7.2 by axis.", "An electron that might trap itself beside it wasn't sought. Only the nearest neighbours are listed, so longer bonds may be left out.", "In our tests on nine oxides of Zn, Cd or main-group metals, DD-RSH-CAM's gap was always wider than the measured one, by 0.7 eV on average. So this gap may be too wide, and levels may lie nearer one edge or both than is given.", "The remaining notes are on the crystal's structure and ground state.", "The gap in r²SCAN is typically 20 to 30% too narrow, by our tests."], "caution": "Some of these results are doubtful; see the notes after them.", "values": {"host_band_gap_eV": 6.4, "stable_charges": null, "transition_levels": [{"charges": "+1/0", "above_valence_band_eV": null, "below_conduction_band_eV": null}]}, "structure": {"cell": {"a": 11.656, "b": 3.274, "c": 5.655, "beta": 119}, "sites": [["Mg", "2a", 0, 0, 0], ["Mg", "2a", 0.2488, 0, 0.915], ["Mg", "2a", 0.498, 0, 0.5028], ["Zn", "2a", 0.7461, 0, 0.4172], ["O", "2a", 0.0554, 0, 0.723], ["O", "2a", 0.3032, 0, 0.3046], ["O", "2a", 0.5503, 0, 0.2197], ["O", "2a", 0.8053, 0, 0.8086]], "relaxed_in": "r²SCAN", "starting_structure": "an ordered model of a disordered alloy, made by putting other elements into a structure from the Materials Project or the Crystallography Open Database and relaxing it with the learned potential PET-OMat"}, "ground_state": {"method": "r²SCAN", "program": "our DFT code", "energy_above_hull_meV_per_atom": 82, "magnetic_order": "none"}, "notes_on_the_results": {"notes": ["VASP then ran DD-RSH-CAM on three of the defect's structures and on the perfect cell, with the atoms held. Those are the states that were stable in r²SCAN or might become so, and the hybrid hasn't tested any other charge. The valence-band top is the perfect cell's highest level, moved by r²SCAN's step from its k-point to the true top, and the gap of 6.4 eV is DD-RSH-CAM's by our DFT code. DD-RSH-CAM's share of exact exchange falls from 100% at short range to 32% at long range, which is the inverse of the crystal's electronic permittivity, and is half way between at 0.4 Å.", "The study in r²SCAN has these doubts. A hole traps itself beside it by 0.17 eV, and in the perfect crystal by 0.32 eV, so the defect hardly binds it, and the energy and levels at a charge of +1 aren't counted. The hybrid ran only on its structures, so a level beside a charge of +1 isn't settled here either.", "As the Fermi level rises through the gap, the defect's charge seems to go from +1 to 0. (+1/0) isn't settled, and came out 1.24 eV above the valence-band top and 5.16 eV below the conduction-band bottom. No negative state was found to be stable in the gap.", "Counting from the valence-band top, the study from r²SCAN's energies, in HSE06's gap of 4.3 eV, has (+1/0) at 0.17 eV. That puts (+1/0) 4.15 eV below HSE06's conduction-band bottom. That study's energy at a charge of +1 isn't plain r²SCAN's, whose self-interaction tends to spread a carrier. The trapped hole's energy is taken from its orbital, as calculated in the same structure without that carrier. Not all of that study's levels are settled.", "At a charge of 0, it has 4 O at 1.98 Å, where Zn had 4 O at 1.99 Å. At a charge of +1, with one unpaired electron and 87% of the atoms' spin on one O, it has 4 O at 1.94 to 2.00 Å, where Zn had 4 O at 1.99 Å.", "At a charge of +2, DD-RSH-CAM leaves a force of 1.6 eV/Å, net of any in the perfect cell, on an atom of a localised state that misses being stable by 0.18 eV, so that state might gain up to some tenths of an eV by relaxing.", "The remaining notes are on the crystal's structure and ground state.", "Another structure of this formula, one from the Materials Project in space group Pm-3m, lies 60 meV per atom below the crystal."]}, "run_times": {"this_property": ["Our DFT code, r²SCAN DFPT permittivity and Born charges with their ground state (8 atoms, 96 k-points, further k-points of its own for the field's response): 8 s on 16 vCPUs (AMD EPYC).", "Our DFT code, RPA@r²SCAN dielectric matrix at one q-point with its ground state (8 atoms, 6 k-points, 847 empty bands, 150 eV screening cutoff): 17 s on 4 vCPUs (AMD EPYC).", "Our DFT code, DD-RSH-CAM single point (8 atoms, 48 k-points): 21 s on 16 vCPUs (AMD EPYC).", "Our DFT code, r²SCAN single point (8 atoms, 96 k-points): 5 s on 4 vCPUs (AMD EPYC).", "Our DFT code, HSE06 single point (8 atoms, 48 k-points): 14 s on 16 vCPUs (AMD EPYC).", "Our DFT code, r²SCAN single point with band energies (8 atoms, 225 k-points, bands at 4 k-points): 7 s on 4 vCPUs (AMD EPYC).", "Our DFT code, r²SCAN DFPT Γ-point phonons, permittivity and Born charges with their ground state (8 atoms, 96 k-points, further k-points of its own for the field's response): 18 s on 16 vCPUs (Intel Xeon).", "pydefect, finite-size charge corrections, 18 runs: 2 to 3 s each on 4 vCPUs, summing to 41 s.", "Its runs, timed or not, include those on the perfect crystal, and the semilocal search for the defect's structures."]}}